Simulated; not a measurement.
{"formula": "HoCuS2", "space_group": "Pnma", "property": "surface energy and band edges", "of": {"face": "(1 0 1)", "termination": "S, with Cu at 0.14 Å beneath it as cut"}, "method": {"name": "r²SCAN on a slab, with HSE06 for the band edges that are marked so", "program": "our DFT code", "known_error": "In our tests on ten faces, ionisation energies were on average 0.4 eV off in HSE06 and 0.8 in r²SCAN, and up to 1.1 and 1.7 too low (MgO), and seven faces' affinities 0.3 and 0.4 eV off on average, and up to 0.9 and 1.2; the surface energy is untested."}, "notes": ["The band edges are the crystal's own, and leave out the face's states in the gap.", "The band edges leave out the 4f levels of Ho, which may really lie in the gap and set the ionisation energy or the affinity.", "The slab is bare and stoichiometric. A learned potential (PET-OMat) chose its cut and starting positions, from which r²SCAN relaxed it, with its middle held. A reconstruction may have been missed.", "The remaining notes are on the crystal's structure and ground state.", "Ho is calculated as trivalent, with its 4f electrons held in the core, so their moment and levels are left out. Its PAW file is pslibrary's, regenerated with an added f projector that was set by agreement with VASP.", "r²SCAN puts Cu's and Ag's filled d levels too high, so such a compound's gap is typically 0.6 to 1.1 eV too narrow, and can close."], "structure": {"cell": {"a": 13.345, "b": 3.925, "c": 6.225}, "sites": [["Ho", "4c", 0.1342, 0.25, 0.0009], ["Cu", "4c", 0.4562, 0.25, 0.1225], ["S", "4c", 0.2965, 0.25, 0.258], ["S", "4c", 0.4606, 0.25, 0.7452]], "relaxed_in": "r²SCAN", "starting_structure": "a measured one from the Crystallography Open Database", "slab": {"atoms": 48, "thickness_A": 16.9, "surface_cell": {"a": 3.92, "b": 14.73, "gamma": 90.0}}}, "values": {"surface_energy_J_per_m2": 0.55, "ionisation_energy_eV": 5.52, "electron_affinity_eV": 3.64, "ionisation_energy_hse06_eV": 6.11, "electron_affinity_hse06_eV": 3.49, "gap_at_face_eV": 1.25, "filled_surface_states_above_valence_top_eV": 0.37, "empty_surface_states_below_conduction_bottom_eV": 0.27, "tensile_surface_stress_averaged_over_directions_N_per_m": 0.1, "outer_atoms_move_out_from_slab_middle_A": {"S": 0.12}}, "ground_state": {"method": "r²SCAN", "program": "our DFT code", "energy_above_hull_meV_per_atom": 0, "magnetic_order_without_4f_moments": "none"}, "notes_on_the_results": {"notes": ["The cut breaks 6.9 Cu–S (2.35 Å) and 3.5 Ho–S (2.69 Å) bonds per nm², besides 6.9 Cu–Cu (2.75 Å) contacts, for the two new faces together."]}, "run_times": {"this_property": ["The learned potential PET-OMat, first guess at the structure, which DFT may not use (16 atoms): 15 s on 4 vCPUs (Intel Xeon).", "The learned potential PET-OMat, screening and relaxations of candidate slabs, 3 runs (at most 128 atoms): from 32 s (1 face) to 6.9 min (13 faces) on 16 vCPUs, summing to 8.4 min.", "Our DFT code, r²SCAN relaxation in a fixed cell, 7 runs (cell with vacuum): from 9 s (16 atoms, 15 k-points, 5 steps) to 89 s (32 atoms, 10 k-points, 6 steps) on 16 vCPUs, summing to 4.1 min.", "Our DFT code, r²SCAN relaxation in a fixed cell (16 atoms, 15 k-points, cell with vacuum, 4 steps): 30 s on 4 vCPUs (AMD EPYC).", "Our DFT code, r²SCAN single point, 11 runs: from 15 s (16 atoms, 8 k-points, cell with vacuum) to 93 s (32 atoms, 24 k-points, cell with vacuum) on 4 vCPUs, summing to 6.9 min.", "Our DFT code, r²SCAN single point, 4 runs (cell with vacuum): from 18 s (32 atoms, 24 k-points) to 30 s (48 atoms, 12 k-points) on 16 vCPUs (AMD EPYC), summing to 96 s.", "Our DFT code, r²SCAN single point with band energies, 4 runs (cell with vacuum): from 30 s (32 atoms, 24 k-points, bands at 26 k-points) to 1.8 min (48 atoms, 12 k-points, bands at 21 k-points) on 16 vCPUs, summing to 4.2 min.", "Our DFT code, r²SCAN single point with band energies, 2 runs (16 atoms, bands at 1 k-point): 13 s (30 k-points) and 13 s (24 k-points) on 4 vCPUs (AMD EPYC).", "Our DFT code, HSE06 single point with band energies (16 atoms, 30 k-points, bands at 4 k-points): 2.2 min on 16 vCPUs (AMD EPYC).", "Our DFT code, HSE06 single point, 4 runs (cell with vacuum): from 1.9 min (16 atoms, 8 k-points) to 9.4 min (32 atoms, 4 k-points) on 16 vCPUs, summing to 22 min.", "Together these used 12 vCPU-hours.", "These runs were for 4 cuts of its faces together."]}}